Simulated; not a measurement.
{"material": "amorphous SiO₂/largely crystalline HfO₂ with an oxide layer of 50% Ba and 50% Pa", "family": "dipole layers between amorphous silica and largely crystalline hafnia", "design": {"dopant": "Ba", "codopant": "Pa", "share": 50}, "added_cations_1e14_per_cm2": {"Ba": 3.63, "Pa": 3.63}, "method": "Learned potentials made this structure. NEP89 quenched the two films, and PET-MAD relaxed them, and then, with every mass set to 25 u, melted the middle of the stack at 5000 K, held it at 3200 K for 4.5 ps, cooled it to 1400 K in 9 ps and then to 100 K, and relaxed it. r²SCAN at 500 eV (PAW, Γ point, dipole correction) then relaxed it for up to 12 steps, towards 0.12 eV/Å. Atoms tagged 0 stayed where the potentials put them, and those tagged 2 moved as one body. The undoped stacks' and crystalline oxides' values were calculated beforehand in the DFT code, with the same PAW files. A threshold shift is the vacuum step of a blank, which is the same stack with a layer of HfO₂, less this stack's.", "check_against_measurements": "This method missed its check: for six elements, differences between mean shifts were 0.32 V off, where 0.25 was allowed and predicting no change gives 0.44. That supports a large change's direction, and not its size. The other quantities are unchecked. No measured shift was compared for Ba. No measured shift was compared for Pa.", "limits": "There is no silicon channel, gate metal or fixed charge, and the layer was put at the interface by hand. The potentials have no explicit long-range electrostatics. PET-MAD's energies favour large dipoles more than r²SCAN's do, so it probably exaggerates differences between layers. The slab's free faces can set its gap. The melt's height is fixed by an assumed volume for each oxide, which the added thickness mostly repeats.", "note": "This is one small glass. Its step scatters from glass to glass by 0.6 to 1.2 V, depending on the layer, so only the mean of many is a prediction. A state's shares are as the DFT code divides it among the atoms, and another division would give other shares.", "zero_of_the_shifts": "The blank only adds HfO₂ to HfO₂, which should shift nothing, yet its vacuum step lies 0.26 ± 0.05 V from that of the stack with no layer, for an unknown cause. So the zero of these shifts is unsure by about that much, and those from the blank were mostly more negative than the measured ones.", "threshold_shift_of_all_cells_V": {"mean": -0.665, "standard_error": 0.073, "cells": 128, "mean_from_the_stack_with_no_layer": -0.401}, "r2SCAN": {"vacuum_step_hafnia_less_silica_eV": 0.247, "slab_gap_eV": 2.891, "highest_filled_state_shares": {"Si": 0.0, "O": 0.95, "Hf": 0.03, "Pa": 0.02, "Ba": 0.01}, "lowest_empty_state_shares": {"Si": 0.0, "O": 0.1, "Hf": 0.01, "Pa": 0.89, "Ba": 0.0}, "threshold_shift_V": -1.64, "largest_force_left_eV_per_angstrom": 0.121, "dopants": {"Ba": {"effective_coordination_number": 5.58, "oxygen_bond_angstrom": 2.736, "share_of_its_oxygens_on_Si": 0.36, "share_of_its_oxygens_on_Hf": 0.44}, "Pa": {"effective_coordination_number": 6.11, "oxygen_bond_angstrom": 2.213, "share_of_its_oxygens_on_Si": 0.0, "share_of_its_oxygens_on_Hf": 0.75}}, "Si_O_Si_bridges": 47, "oxygens_on_one_Si": 2, "O_O_bonds": 0}, "structure_from_the_learned_potentials": {"cell_angstrom": [10.5, 10.5, 30.0], "elements": "Si O O O O O O O O O Si Si O Si O O O O O Si O O Si Si Si O O Si O O O O O Si Si Si Si O O O Si O Si O O Si O Si O O O O O O O Si Si O O Si O Si Si O O Si O O O O O Si Hf Hf O Hf Hf O O O Hf O Hf O O O O O O O O O O O Hf Hf O O O O O O O O O O O Hf O O O Hf O Hf Hf O Hf O O Hf O Hf Hf O O Hf O O Hf O O Hf Hf O Hf O O O Hf O Hf O O Hf O O O Pa O O O O O Ba O O O Pa Ba O Ba Ba O Pa O Pa", "tags": "0100100000001111101000011001101000111101010101101010101100100110000111101112121222122222222111221122211212211212121112121222111221112121111212211111111111111111111111", "positions_angstrom": [[1.001, 0.464, 6.346], [0.777, 9.246, 10.088], [0.733, 9.462, 5.719], [10.414, 1.648, 6.005], [2.665, 8.945, 11.98], [9.079, 9.995, 8.683], [3.467, 5.588, 7.558], [7.79, 6.24, 5.358], [2.524, 7.428, 5.733], [0.857, 7.606, 7.671], [3.625, 1.691, 6.81], [9.263, 5.832, 5.941], [4.916, 2.823, 15.609], [4.145, 9.484, 11.675], [6.158, 1.993, 12.472], [7.648, 4.012, 12.336], [7.318, 6.608, 11.795], [1.061, 4.887, 7.908], [0.268, 10.197, 12.467], [0.24, 6.236, 8.301], [2.949, 3.075, 7.296], [9.174, 3.035, 8.038], [0.988, 7.881, 6.069], [8.164, 5.262, 11.409], [3.256, 4.548, 11.347], [4.939, 6.402, 5.41], [7.831, 2.153, 5.98], [10.407, 1.265, 11.958], [0.233, 6.352, 9.892], [4.55, 7.909, 7.49], [4.86, 1.763, 10.248], [6.599, 3.22, 8.038], [0.977, 0.293, 7.952], [2.572, 4.368, 8.171], [7.572, 2.458, 11.829], [0.065, 10.443, 9.234], [0.528, 6.102, 11.451], [7.408, 8.978, 10.557], [10.41, 6.859, 5.348], [5.376, 8.482, 12.15], [3.802, 6.824, 6.525], [7.689, 2.346, 10.235], [9.294, 2.764, 6.414], [8.076, 4.81, 9.85], [5.089, 1.95, 6.142], [6.404, 7.763, 11.075], [2.955, 4.218, 9.746], [7.906, 3.385, 9.015], [1.763, 5.155, 11.833], [3.947, 0.714, 8.043], [0.686, 2.345, 12.744], [9.305, 6.053, 7.565], [10.453, 1.17, 10.311], [6.349, 5.993, 7.52], [4.422, 5.471, 11.847], [4.63, 1.875, 11.842], [7.565, 9.588, 9.014], [6.233, 4.165, 5.583], [0.546, 7.565, 12.152], [6.339, 5.727, 5.913], [6.504, 0.295, 8.788], [4.956, 0.504, 9.245], [1.066, 9.011, 11.664], [2.498, 0.951, 5.898], [7.126, 8.416, 7.995], [6.422, 2.822, 6.451], [9.533, 4.225, 5.688], [9.662, 5.412, 12.013], [5.665, 7.141, 9.802], [3.59, 3.059, 12.098], [4.428, 9.719, 10.1], [5.906, 7.376, 8.225], [2.071, 2.564, 20.589], [6.474, 1.932, 16.502], [7.036, 3.973, 16.701], [8.818, 6.921, 24.223], [5.437, 8.043, 20.421], [1.814, 8.176, 22.639], [3.685, 9.324, 20.883], [1.818, 0.201, 22.833], [3.567, 9.588, 23.122], [5.317, 8.176, 22.641], [6.828, 5.24, 18.186], [0.07, 5.772, 24.646], [3.567, 2.965, 24.594], [8.817, 5.449, 22.837], [0.067, 8.211, 24.595], [5.315, 2.925, 22.637], [7.063, 2.964, 24.593], [7.066, 8.214, 24.598], [3.568, 0.524, 24.647], [8.393, 1.856, 15.561], [6.619, 6.941, 17.229], [1.744, 0.667, 19.861], [3.567, 4.336, 23.122], [0.067, 9.586, 23.125], [7.723, 0.306, 17.446], [9.116, 1.46, 19.266], [0.068, 2.963, 24.592], [7.066, 0.524, 24.652], [1.818, 2.926, 22.637], [7.135, 9.345, 20.996], [0.108, 3.569, 20.833], [3.568, 5.774, 24.65], [3.569, 3.999, 21.063], [8.816, 8.176, 22.641], [5.319, 0.2, 22.833], [9.505, 1.443, 17.215], [7.037, 6.854, 20.081], [5.316, 5.45, 22.834], [0.188, 10.477, 16.694], [7.067, 9.586, 23.127], [10.03, 6.296, 20.171], [1.819, 6.921, 24.221], [5.344, 3.094, 20.459], [6.0, 0.108, 15.598], [6.528, 8.921, 16.878], [8.816, 0.2, 22.838], [10.413, 9.253, 21.024], [5.318, 1.671, 24.221], [7.004, 4.196, 21.05], [8.817, 1.672, 24.222], [5.316, 6.921, 24.223], [7.065, 5.775, 24.647], [3.977, 1.589, 20.551], [4.063, 0.386, 18.974], [5.163, 4.233, 18.752], [0.068, 0.524, 24.648], [1.818, 1.673, 24.22], [8.677, 8.872, 18.788], [2.135, 3.193, 15.545], [1.723, 9.22, 20.15], [7.066, 4.337, 23.122], [3.386, 1.484, 17.501], [0.068, 4.337, 23.122], [1.889, 5.611, 17.627], [4.023, 5.579, 16.203], [7.024, 1.684, 20.792], [7.414, 0.237, 19.463], [1.82, 5.451, 22.831], [8.618, 2.989, 20.567], [3.563, 8.215, 24.592], [8.816, 2.925, 22.639], [8.841, 7.821, 20.517], [8.297, 8.626, 15.797], [5.85, 1.57, 18.554], [8.499, 4.28, 18.998], [3.354, 3.663, 17.036], [2.928, 9.387, 18.287], [4.626, 8.502, 16.245], [5.734, 9.46, 18.833], [0.949, 8.004, 18.712], [4.241, 7.048, 19.201], [7.768, 10.144, 13.922], [1.539, 8.069, 15.971], [4.179, 0.421, 12.462], [9.689, 6.247, 17.143], [3.175, 7.353, 17.331], [10.41, 3.89, 14.651], [1.958, 3.457, 18.874], [5.492, 5.039, 14.285], [2.789, 0.103, 15.506], [10.328, 3.266, 17.182], [0.1, 4.918, 18.612], [8.762, 1.488, 12.349], [10.13, 8.334, 17.044]]}, "structure_after_r2SCAN": {"cell_angstrom": [10.5, 10.5, 30.0], "elements": "Si O O O O O O O O O Si Si O Si O O O O O Si O O Si Si Si O O Si O O O O O Si Si Si Si O O O Si O Si O O Si O Si O O O O O O O Si Si O O Si O Si Si O O Si O O O O O Si Hf Hf O Hf Hf O O O Hf O Hf O O O O O O O O O O O Hf Hf O O O O O O O O O O O Hf O O O Hf O Hf Hf O Hf O O Hf O Hf Hf O O Hf O O Hf O O Hf Hf O Hf O O O Hf O Hf O O Hf O O O Pa O O O O O Ba O O O Pa Ba O Ba Ba O Pa O Pa", "tags": "0100100000001111101000011001101000111101010101101010101100100110000111101112121222122222222111221122211212211212121112121222111221112121111212211111111111111111111111", "positions_angstrom": [[1.001, 0.464, 6.346], [0.788, 9.243, 10.055], [0.733, 9.462, 5.719], [10.414, 1.648, 6.005], [2.672, 8.89, 11.935], [9.079, 9.995, 8.683], [3.467, 5.588, 7.558], [7.79, 6.24, 5.358], [2.524, 7.428, 5.733], [0.857, 7.606, 7.671], [3.625, 1.691, 6.81], [9.263, 5.832, 5.941], [4.424, 2.129, 15.266], [4.149, 9.454, 11.642], [6.101, 2.018, 12.452], [7.72, 3.941, 12.334], [7.333, 6.572, 11.76], [1.061, 4.887, 7.908], [0.366, 10.258, 12.441], [0.24, 6.236, 8.301], [2.949, 3.075, 7.296], [9.174, 3.035, 8.038], [0.988, 7.881, 6.069], [8.183, 5.216, 11.419], [3.266, 4.528, 11.335], [4.939, 6.402, 5.41], [7.831, 2.153, 5.98], [10.316, 1.274, 11.908], [0.24, 6.371, 9.883], [4.55, 7.909, 7.49], [4.831, 1.76, 10.241], [6.599, 3.22, 8.038], [0.977, 0.293, 7.952], [2.572, 4.368, 8.171], [7.553, 2.387, 11.833], [0.059, 10.436, 9.224], [0.536, 6.124, 11.449], [7.401, 8.94, 10.54], [10.41, 6.859, 5.348], [5.368, 8.443, 12.106], [3.802, 6.824, 6.525], [7.68, 2.34, 10.227], [9.294, 2.764, 6.414], [8.092, 4.801, 9.844], [5.089, 1.95, 6.142], [6.4, 7.706, 11.056], [2.937, 4.202, 9.733], [7.906, 3.385, 9.015], [1.811, 5.232, 11.814], [3.947, 0.714, 8.043], [0.451, 2.527, 12.536], [9.305, 6.053, 7.565], [10.407, 1.155, 10.27], [6.349, 5.993, 7.52], [4.506, 5.361, 11.79], [4.576, 1.867, 11.839], [7.565, 9.588, 9.014], [6.233, 4.165, 5.583], [0.508, 7.604, 12.129], [6.339, 5.727, 5.913], [6.504, 0.295, 8.788], [4.953, 0.502, 9.252], [1.076, 9.024, 11.627], [2.498, 0.951, 5.898], [7.126, 8.416, 7.995], [6.422, 2.822, 6.451], [9.533, 4.225, 5.688], [9.678, 5.426, 12.0], [5.654, 7.107, 9.783], [3.492, 3.018, 12.072], [4.433, 9.692, 10.066], [5.906, 7.376, 8.225], [1.557, 1.721, 20.167], [5.914, 1.196, 16.177], [6.496, 3.232, 16.468], [8.299, 6.008, 23.798], [4.887, 7.204, 19.978], [1.296, 7.262, 22.214], [3.165, 8.455, 20.433], [1.299, -0.712, 22.409], [3.048, 8.674, 22.698], [4.798, 7.262, 22.216], [6.293, 4.501, 17.97], [-0.449, 4.858, 24.222], [3.048, 2.051, 24.169], [8.298, 4.536, 22.412], [-0.452, 7.298, 24.171], [4.797, 2.012, 22.213], [6.544, 2.05, 24.168], [6.548, 7.3, 24.174], [3.05, -0.389, 24.222], [7.775, 1.227, 15.232], [6.065, 6.109, 16.804], [1.242, -0.196, 19.409], [3.048, 3.423, 22.698], [-0.452, 8.673, 22.7], [7.231, -0.488, 17.013], [8.614, 0.695, 18.802], [-0.451, 2.05, 24.167], [6.547, -0.389, 24.227], [1.299, 2.013, 22.213], [6.612, 8.477, 20.56], [-0.398, 2.75, 20.415], [3.049, 4.86, 24.225], [3.056, 3.113, 20.637], [8.297, 7.262, 22.216], [4.8, -0.713, 22.408], [8.988, 0.787, 16.766], [6.514, 6.013, 19.635], [4.797, 4.537, 22.409], [-0.449, 9.772, 16.093], [6.548, 8.673, 22.702], [9.538, 5.519, 19.849], [1.3, 6.008, 23.796], [4.841, 2.179, 20.058], [5.481, -0.618, 15.215], [5.953, 8.155, 16.401], [8.297, -0.714, 22.413], [9.906, 8.397, 20.582], [4.799, 0.758, 23.796], [6.463, 3.336, 20.601], [8.298, 0.758, 23.798], [4.798, 6.008, 23.798], [6.547, 4.861, 24.222], [3.435, 0.71, 20.162], [3.547, -0.467, 18.579], [4.619, 3.412, 18.392], [-0.451, -0.389, 24.223], [1.299, 0.76, 23.796], [8.21, 8.084, 18.391], [1.663, 2.261, 15.305], [1.205, 8.356, 19.7], [6.547, 3.424, 22.698], [2.969, 0.72, 17.154], [-0.451, 3.424, 22.697], [1.327, 4.735, 16.991], [3.508, 4.854, 15.814], [6.576, 0.813, 20.407], [6.941, -0.596, 19.034], [1.301, 4.538, 22.406], [8.121, 2.17, 20.145], [3.044, 7.301, 24.168], [8.297, 2.012, 22.214], [8.316, 7.011, 20.128], [7.725, 7.805, 15.365], [5.36, 0.752, 18.232], [8.049, 3.564, 18.655], [2.897, 2.916, 16.708], [2.402, 8.577, 17.805], [4.088, 7.689, 15.74], [5.228, 8.633, 18.39], [0.473, 7.111, 18.238], [3.692, 6.242, 18.737], [7.602, 9.73, 13.739], [0.888, 7.211, 15.543], [4.143, 0.391, 12.4], [9.189, 5.52, 16.76], [2.62, 6.576, 16.84], [10.455, 3.967, 14.591], [1.437, 2.71, 18.491], [5.52, 4.669, 14.405], [2.27, -0.44, 15.095], [9.789, 2.612, 16.816], [-0.363, 4.196, 18.279], [8.665, 1.295, 12.295], [9.56, 7.6, 16.629]]}, "run_times": ["melt and quench of 2 cells with the learned potential PET-MAD, 64 runs (166 atoms): 2,533 to 7,048 s each on 4 vCPUs (AMD EPYC, Intel Xeon).", "r²SCAN relaxation, 128 runs (166 atoms): 292 to 1,799 s each on 16 vCPUs (AMD EPYC, Intel Xeon).", "HSE06 single point, 4 runs (166 atoms): 450 to 884 s each on 16 vCPUs (AMD EPYC, Intel Xeon)."]}